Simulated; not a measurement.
{"title": "A matched pair for the selective deposition of Ru: Ru(cymene)(chd), with no inhibitor, on oxidised Co and on SiO₂", "precursor": "Ru(cymene)(chd) [(1,3-cyclohexadiene)(p-cymene)ruthenium]", "co-reactant": "H₂ [hydrogen]", "series": ["Selective deposition: Ru(cymene)(chd) [(1,3-cyclohexadiene)(p-cymene)ruthenium], with no inhibitor, on two surfaces. The first is each member in turn, and the second is amorphous SiO₂ with 4.1 OH per nm²", "Selective deposition: each precursor, with no inhibitor, on two surfaces. The first is wurtzite CoO(0001) with 5.7 bridging OH per nm² (a model of cobalt's native oxide), and the second is amorphous SiO₂ with 4.1 OH per nm²"], "method": "Plane-wave PAW DFT, on periodic slabs. Learned potentials quenched any glass and proposed the poses and paths, and r²SCAN+rVV10 refined the lowest, so it gives the structures, bond lengths and charges. The other functionals' energies are single points on those structures, with hybrids only where the slab has a gap. A lower pose or path may exist, and only a few sorts of first reaction were searched.", "known_errors": "Such calculations failed our test of whether they predict a measured selectivity. A kinetic rule, which we fixed beforehand, turned their energies into a call of growth on one surface, on the other, or with no selectivity. It was right for 22 of 50 published cases (44%), where always saying “no selectivity” is right for 25. Of the 25 selective cases it got 6 and had 3 backwards, and it called 9 of the other 25 selective. Where all the functionals agreed it was right for 19 of 38. On 24 further cases it got 11, as does that same guess. This tests the slabs, the energies and that rule together, and says nothing of any one energy's accuracy. The simpler comparisons of rates that are given here weren't tested themselves, and neither they nor the methods' agreement should be read as a forecast of whether or where a film grows. Each surface is one small, ideal patch, which is taken to stay as it is. A rate is that of the most reactive site that was found, however scarce, so a face with few such sites can seem as reactive as one with many. Steps, grain boundaries, dirt, later reactions, the precursor's decomposition in the gas and the growth of nuclei are left out, so a ratio of first steps' rates isn't a film's selectivity. This method's transition states missed our check against measurements: r²SCAN+rVV10 put 18 of 19, mostly of small molecules on silicon and metals, lower against the gas than experiments do, and was off by 0.38 eV on average (76% of their mean size, or 3.7 decades in a rate at 250 °C), and rev-vdW-DF2 by 0.30 eV (59%). A second check judged r²SCAN+rVV10's mean errors by pass marks that we fixed beforehand. Its measurements are mostly of small molecules, and its desorptions mostly of weakly bound ones, near 200 K. The 55 free-energy barriers to desorption from metals were 22% off, mostly too high, which passes, but is no better than guessing one value for all (rev-vdW-DF2 was 30% off, mostly too low, and misses). Without Au and Ag r²SCAN+rVV10's error is 32%, which would miss. The 31 on bare oxides and graphite were 18% off, which passes (rev-vdW-DF2 was 29% off, and misses). The 20 prefactors of desorption were 1.5 decades off, mostly too high, which only just passes, but is no better than guessing one value for all. The 16 free-energy barriers to a first reaction on metals were 26% off, mostly too low, which misses (rev-vdW-DF2 was 26% off, mostly too low, and misses). The 14 free-energy barriers to a layer's decomposition on metals were 51% off, mostly too high, which misses, and is no better than guessing one value for all (rev-vdW-DF2 was 50% off, and misses). The worst was four times too high, in a perfect layer that left its fragments no free site, and 3 more layers gave no value. The 10 chances that a precursor reacts at a collision were 4.2 decades off, too high in 8, which misses, and is no better than guessing one value for all (rev-vdW-DF2 was 4.0 decades off, too high in 8, and misses). About half of those references are our estimates from the dose that saturates a face, whereas the calculation is for its best site. The 12 chances that H₂ or CH₄ reacts at a collision with a metal were 1.6 decades off, too high in 12, which passes (rev-vdW-DF2 was 1.0 decades off, too high in 10, and passes). The 43 full layers' densities were 27% off, which misses. On metals the outcome was right for 42 of 43 molecules that react on heating, and 18 of 27 that leave whole, which misses. Another 5 of its slowest cases hadn't ended. No rate was checked for a precursor of Mo, Ru or Hf, on a native oxide, or for any precursor on a layer. On the cobalt oxide, rev-vdW-DF2 and optB88-vdW nearly close the slab's gap (to 0.1 and 0.2 eV, against 0.9 in r²SCAN+rVV10 and 2.6 in HSE06-D3(BJ)), so their values there deserve less trust. For two layers' loss by heat they put the products 0.4 to 1.1 eV (18 to 36%) below r²SCAN+rVV10's, where HSE06-D3(BJ) put them 0.3 eV above. The SiO₂ slab isn't in its lowest form. The values here count from the slab as it was prepared, unless they say otherwise.", "definitions": "Energies are electronic ones, in eV, with no zero-point term. A binding energy, a top and a reaction energy count from the surface and the molecule apart, and are negative where they lie lower. A reaction's top is its highest saddle, or what stands in for one, and its products may lie higher still. Its barrier is that top above the whole molecule's bound state, as it's given. No barrier was searched between that state and the gas or a path's start, so the desorption barrier is taken as the binding's size. A reaction's values are those of the site where its path was followed, and its product may lie lower at another. A table of the fastest reaction's rates takes each method's own fastest at each temperature. A star marks what is bound to the surface, and ·H a molecule or ligand that has taken up a hydrogen.", "rates": {"about": "Rates are by transition-state theory, from each named method's energies on r²SCAN+rVV10's structures, with a value for each temperature. The spread is the range of the methods' logarithms. rev-vdW-DF2 and optB88-vdW are close kin, so their agreement shows little. Gases are ideal, with their translation, rigid rotation, symmetry number and spin. Calculated vibrations are r²SCAN+rVV10's harmonic ones, of the whole molecule and of the surface's light atoms that it engages. A small imaginary one counts as real, and any under 50 cm⁻¹ is raised to that. Estimated vibrations come from a rule of ours, which turns a gas's rigid motions into soft vibrations and is fitted to calculated ones, so their prefactors are only typical ones. On 919 calculated states, most of them outside that fit, it misses the free energy's thermal part by 12% on average (about 13-fold in a rate at 280 °C), and by far more with bulky ligands, so it's shifted to match a like calculated state where there is one. Where H₂ meets a precursor's fragment, the estimate for a top or an added product is instead the median of the like calculated ones, which misses those by 7% on average. Every site is taken to cover 0.2 nm², to match the calculated one, to ignore its neighbours and to trap each molecule that strikes it while it's empty. Desorption follows from that by detailed balance. “At once” marks a constant over kT/h, about 10¹³ s⁻¹, where this theory fails and no spread is given. A reaction's rate is how fast an unreacted site is converted for good, if that were its only reaction. A product can fall back until its by-product leaves, or until a further step uses it up, which is assumed to take a second. Only the time that a site spends unreacted is counted, so a rate can exceed that step's. The rate includes the wait for a molecule, so it can't exceed the collisions, and methods that all reach that limit may still differ on the barrier. Tunnelling, other conformers and a weakly bound molecule's free gliding are left out, so the spread isn't the whole error. These are single steps on an ideal face, and not rates of growth.", "celsius": [150, 250, 350], "pressures_Pa": {"co-reactant": 100}}, "surfaces": {"oxidised Co": {"is": "wurtzite CoO(0001) with 5.7 bridging OH per nm² (a model of cobalt's native oxide)", "note": "A real native oxide is disordered, has the metal beneath it, and is closer to Co(OH)₂ and rock-salt CoO, whose Co has six bonds. Wurtzite stands in for those because a rock-salt slab had several orbital states within about 0.1 eV, between which repeated runs differed. No Hubbard U is applied to Co.", "slab's_band_edges_from_the_vacuum_eV": {"r²SCAN+rVV10": {"highest_filled": -4.19, "lowest_empty": -3.25}, "HSE06-D3(BJ)": {"highest_filled": -5.26, "lowest_empty": -2.65}}}, "SiO₂": {"is": "amorphous SiO₂ with 4.1 OH per nm²", "note": "This is one patch of 1.5 nm² of one glass, whose sites differ from each other and from other patches'. It has strained small rings, and hollows about 5 Å deep.", "slab's_band_edges_from_the_vacuum_eV": {"r²SCAN+rVV10": {"highest_filled": -8.15, "lowest_empty": -1.93}, "HSE06-D3(BJ)": {"highest_filled": -9.09, "lowest_empty": -1.75}}}}, "precursor_on_the_clean_surfaces": {"SiO₂": {"cell": "1.45 nm², 101 atoms before the gas, 1×1 k-points and 540 eV", "whole_molecule": {"shortest_distances_Å": {"its Ru to the face's H": 2.72}, "its_most_stretched_bond": "Ru–C, by 3%", "bader_charge_of_the_bound_molecule_e": 0.1, "binding_energy_eV": {"r²SCAN+rVV10": -1.28, "rev-vdW-DF2": -1.12, "optB88-vdW": -1.56, "HSE06-D3(BJ)": -1.37, "ωB97M-V": -1.41, "spread": "0.44 eV (34%)"}, "vibrations": "calculated", "desorption": {"log10_prefactor_per_second_at_250_C": 19.0, "log10_rate_constant_per_second": {"r²SCAN+rVV10": [8.0, 9.8], "rev-vdW-DF2": [7.2, 9.5, 11.0], "optB88-vdW": [2.0, 5.2, 7.4], "HSE06-D3(BJ)": [4.3, 7.1, 9.0], "ωB97M-V": [6.8, 8.7]}}}, "fastest_reaction_by_r²SCAN+rVV10_at_250_C": {"equation": "O–H* + Ru(cymene)(chd) → O–Ru(cymene)(chd·H)*", "doubts": ["Some of these results are doubtful; see the notes after them."], "sort": "addition of the face's O–H to its chd ligand and its Ru", "lengths_at_its_top_Å": {"O–H, parting": 2.16, "H–C, forming": 1.1, "Ru–O, forming": 3.05}, "bader_charge_of_the_gas's_atoms_at_its_end_e": 0.79, "reaction_energy_eV": {"r²SCAN+rVV10": -1.26, "rev-vdW-DF2": -1.03, "optB88-vdW": -1.51, "HSE06-D3(BJ)": -1.16, "ωB97M-V": -1.32, "spread": "0.48 eV (38%)"}, "vibrations": "calculated", "log10_prefactor_per_second_at_250_C": 12.0, "notes_on_the_results": {"doubts": ["By r²SCAN+rVV10 at 250 °C its product mostly falls back, so its rate rests on the assumed further step, and would be higher if that is quicker.", "Its saddle is very loose, or another motion's."]}}, "other_reactions": [{"equation": "O–H* + Ru(cymene)(chd) → O–Ru(chd)(cymene·H)*", "doubts": ["Some of these results are doubtful; see the notes after them."], "r²SCAN+rVV10": {"reaction_energy_eV": -0.98}, "notes_on_the_results": {"doubts": ["At 250 °C its product mostly falls back.", "A path with a saddle 0.20 eV lower was passed over, for its poorer product or its other stages.", "Its reaction energy is that of a lower form of the product, to which no way was calculated."]}}, {"equation": "Ru(cymene)(chd) → Ru(cymene)* + chd, with further changes of bonds", "doubts": ["Some of these results are doubtful; see the notes after them."], "notes_on_the_results": {"doubts": ["Its saddle is very loose, or another motion's.", "Bonds other than its own changed too, and the energies include that."]}}]}}, "co_reactant_on_the_clean_surface": {"oxidised Co": {"cell": "1.40 nm², 120 atoms before the gas, 1×1 k-points and 540 eV", "whole_molecule": {"shortest_distances_Å": {"its H to the face's Co": 2.86}, "bader_charge_of_the_bound_molecule_e": -0.01, "binding_energy_eV": {"r²SCAN+rVV10": -0.11, "rev-vdW-DF2": -0.05, "optB88-vdW": -0.08, "HSE06-D3(BJ)": -0.12, "spread": "0.07 eV (64%)"}, "vibrations": "calculated", "desorption": {"log10_rate_constant_per_second": {"r²SCAN+rVV10": [12.8, 12.9, 12.9], "rev-vdW-DF2": ["at once", "at once", "at once"], "optB88-vdW": ["at once", "at once", 13.1], "HSE06-D3(BJ)": [12.7, 12.8, 12.8]}}}, "fastest_reaction_by_r²SCAN+rVV10_at_250_C": {"equation": "OH* + H₂ → H* + H₂O (one of its paths)", "doubts": ["Some of these results are doubtful; see the notes after them."], "sort": "condensation of its H–H with the face's O–H group", "lengths_at_its_top_Å": {"H–H, parting": 0.81, "H–O, forming": 1.74, "Co–H, forming": 1.81}, "barrier_eV": {"r²SCAN+rVV10": 0.41, "rev-vdW-DF2": 0.33, "optB88-vdW": 0.36, "HSE06-D3(BJ)": 0.44, "spread": "0.11 eV (27%)"}, "top_eV": {"r²SCAN+rVV10": 0.3, "rev-vdW-DF2": 0.28, "optB88-vdW": 0.28, "HSE06-D3(BJ)": 0.32, "spread": "0.04 eV (13%)"}, "reaction_energy_with_the_by_product_in_the_gas_eV": {"r²SCAN+rVV10": 0.99, "rev-vdW-DF2": 0.51, "optB88-vdW": 0.64, "HSE06-D3(BJ)": 0.97, "spread": "0.48 eV (48%)"}, "desorption_barrier_of_the_by_product_eV": {"r²SCAN+rVV10": 1.15, "rev-vdW-DF2": 0.73, "optB88-vdW": 0.81, "HSE06-D3(BJ)": 1.19, "spread": "0.46 eV (40%)"}, "vibrations": "calculated and estimated", "notes_on_the_results": {"doubts": ["Its top has no imaginary vibration among the atoms that were moved, so it's very flat, or needs more of the face to move."]}}, "log10_rate_of_the_fastest_reaction_per_site_per_second": {"r²SCAN+rVV10": [-5.0, -2.7, -1.1], "rev-vdW-DF2": [-0.1, 0.9], "optB88-vdW": [-0.9, 0.5, 1.3], "HSE06-D3(BJ)": [-4.8, -1.0]}, "other_reactions": [{"equation": "H₂ → H* + H*", "r²SCAN+rVV10": {"top_eV": 0.29, "reaction_energy_eV": -0.16}, "notes_on_the_results": {"doubts": ["At 250 °C its product mostly falls back."]}}, {"equation": "OH* + H₂ → H* + H₂O (one of its paths)", "doubts": ["Some of these results are doubtful; see the notes after them."], "r²SCAN+rVV10": {"top_eV": 0.2, "reaction_energy_with_the_by_product_in_the_gas_eV": 1.33, "the_same_with_the_product_settled_to_a_lower_form_which_the_rates_do_not_use_eV": 0.99}, "notes_on_the_results": {"doubts": ["Its rate has the by-product leave before the product takes its settled form. If the two go together, the reaction may last more readily than its rate says, by up to 3.2 decades in r²SCAN+rVV10 at 250 °C."]}}]}}, "comparison": {"about": "These are calculated steps on ideal slabs, and no forecast of whether or where a film grows, even where the methods agree. A rule that we built on such steps called 22 of 50 published cases of selective deposition rightly (44%), where always saying “no selectivity” gets 25. What follows comes from the same states as the rates above. The precursor's uptake is how often an empty site gains it for at least a second. Where the bound molecule stays that long, every collision is assumed to count, less any that a calculated saddle before that state turns back. Otherwise it's the collisions times the chance of its likeliest reaction that leaves its central atom there. It has a range where a product can fall back or carry that atom off, or where the whole molecule, if it ignored its neighbours, would fill most sites but leaves within a second, as the further step that uses that state up takes a second or no time. Where r²SCAN+rVV10 has a by-product leave within that second, its calculated exit is the further step, and gives no range.", "log10_of_the_precursor's_uptake_on_oxidised Co_over_that_on_SiO₂": {"r²SCAN+rVV10": ["-8.3 to -0.1", "-5.8 to 2.5", "-4.2 to 2.2"], "rev-vdW-DF2": ["-5.8 to 2.2", "-4.4 to 2.8", "-3.5 to 2.4"], "optB88-vdW": ["-6.1 to 1.0", "-5.8 to 2.8", "-5.3 to 2.2"], "HSE06-D3(BJ)": ["-9.2 to -2.0", "-6.6 to 1.7", "-4.9 to 2.5"], "spread": [1.8]}, "at_250_C": "By r²SCAN+rVV10, on oxidised Co the precursor is taken up by reacting (Ru(cymene)(chd) → C₁₆H₂₁Ru* + H*, by C–H scission, and then H₂O leaves to the gas, taking the face's OH with it), at about 10^-4 s⁻¹, or at about 10^-3 s⁻¹ if the product of another path (O–H* + Ru(cymene)(chd) → O–Ru(cymene)(chd·H)*), which can fall back, is used up at once. On oxidised Co part of that reaction's way has no calculated top, so the rate may be too high. On oxidised Co that reaction may have an easier way than the one that is given, so the rate may be too low. On SiO₂ the precursor is taken up by reacting (O–H* + Ru(cymene)(chd) → O–Ru(cymene)(chd·H)*), at about 10^-5 s⁻¹, or at about 10^2 s⁻¹ if that product, which can fall back, is used up at once. On SiO₂ that reaction may have an easier way than the one that is given, so the rate may be too low. Its calculated uptake is left undecided between the two by all 4 methods."}, "run_times": {"about": "Measured hours of all the calculations that this pair draws on, most of which other records share. A card is a GPU.", "programs": ["dft", "dft", "PET-MAD-S 1.6.0", "PET-OMat-S 1.0.0", "dft-python", "simple-dftd3 1.7"], "r²SCAN+rVV10": {"core_hours": 3653.75, "card_hours": 1.28}, "rev-vdW-DF2": {"core_hours": 63.67}, "optB88-vdW": {"core_hours": 71.94}, "HSE06-D3(BJ)": {"core_hours": 333.77, "card_hours": 0.26}, "ωB97M-V": {"core_hours": 254.81, "card_hours": 0.21}, "searches, and other runs": {"core_hours": 653.5, "card_hours": 0.62}}}